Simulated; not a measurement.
{"series": "insertion in a surface bond, as the reaction changes (crystal: Si; face: (001)-2×1; cover of the other sites: H; strain: strained by −3.0% in its plane; at a surface Si atom)", "what_changes": "the reaction", "about": "These values are gathered from the members' own records, and the series may have further members that aren't given here. A pair of members is compared in the methods that have both. The methods disagree on it if two put it in opposite orders, each by more than any stated margin, and it's otherwise too close to tell if one is within that margin. Signs are counted likewise. A percentage is null where the mean size is within the margin. Agreement between methods doesn't show that they're right.", "quantities": [{"quantity": "the adsorption energy, in eV", "methods_and_checks": [{"for": ["SiCl₂(g) + H* → SiHCl₂*"], "about": "Plane-wave PAW DFT on slabs in the DFT code, with no zero-point terms. A learned potential proposed the structures, r²SCAN+rVV10 converged them, and any other method is a single point on those. This sort of step hasn't been checked against measurements. Where 17 of our saddles' energies from the gas were set against experiments, mostly for small molecules on silicon and metals, r²SCAN+rVV10 was off by 0.38 eV on average (70% of their mean size), and too low in 16. On the same structures the error was 0.30 eV (55%) in rev-vdW-DF2, 0.28 eV (51%) in RPBE. RPBE has no dispersion term, so can put a state that dispersion binds, as it does a large adsorbed molecule, far too high. The methods' agreement is therefore also counted without it."}, {"for": ["SiH₂(g) + H* → SiH₃*"], "about": "Plane-wave PAW DFT on slabs in the DFT code, with no zero-point terms. A learned potential proposed the structures, r²SCAN+rVV10 converged them, and any other method is a single point on those. This sort of step hasn't been checked against measurements. Where 17 of our saddles' energies from the gas were set against experiments, mostly for small molecules on silicon and metals, r²SCAN+rVV10 was off by 0.38 eV on average (70% of their mean size), and too low in 16. On the same structures the error was 0.30 eV (55%) in rev-vdW-DF2, 0.28 eV (51%) in RPBE. RPBE has no dispersion term, so can put a state that dispersion binds, as it does a large adsorbed molecule, far too high. The methods' agreement is therefore also counted without it. A value “on a cluster” is a hybrid's on the slab, corrected to the named method on a cluster that is cut from it, and so isn't independent of that hybrid's."}], "members": [{"member": "SiCl₂(g) + H* → SiHCl₂*", "r²SCAN+rVV10": -0.54, "HSE06-D3(BJ)": -0.86, "rev-vdW-DF2": -0.46, "RPBE": 0.39, "ωB97M-V": -0.44}, {"member": "SiH₂(g) + H* → SiH₃*", "note": "Its own record lists a doubt.", "r²SCAN+rVV10": -1.19, "CCSD(T) on a cluster": -0.9, "HSE06-D3(BJ)": -1.28, "rev-vdW-DF2": -1.11, "RPBE": -0.61, "ωB97M-V": -0.93}], "agreement": {"margin": 0.03, "all methods but RPBE and CCSD(T) on a cluster": {"on_each_member's_sign": {"agree": 2, "disagree": 0}, "on_each_pair's_order": {"agree": 1, "disagree": 0}}, "all methods": {"on_each_member's_sign": {"agree": 1, "disagree": 1}, "on_each_pair's_order": {"agree": 1, "disagree": 0}}, "HSE06-D3(BJ) against r²SCAN+rVV10": {"on_each_member's_sign": {"agree": 2, "disagree": 0}, "on_each_pair's_order": {"agree": 1, "disagree": 0}, "mean_difference": -0.205, "mean_absolute_difference_as_percent_of_the_mean_size": 23.7, "mean_absolute_difference_in_changes_between_members_as_percent_of_their_mean_size": 35.4}, "rev-vdW-DF2 against r²SCAN+rVV10": {"on_each_member's_sign": {"agree": 2, "disagree": 0}, "on_each_pair's_order": {"agree": 1, "disagree": 0}, "mean_difference": 0.08, "mean_absolute_difference_as_percent_of_the_mean_size": 9.2, "mean_absolute_difference_in_changes_between_members_as_percent_of_their_mean_size": 0.0}, "ωB97M-V against r²SCAN+rVV10": {"on_each_member's_sign": {"agree": 2, "disagree": 0}, "on_each_pair's_order": {"agree": 1, "disagree": 0}, "mean_difference": 0.18, "mean_absolute_difference_as_percent_of_the_mean_size": 20.8, "mean_absolute_difference_in_changes_between_members_as_percent_of_their_mean_size": 24.6}, "RPBE against r²SCAN+rVV10": {"on_each_member's_sign": {"agree": 1, "disagree": 1}, "on_each_pair's_order": {"agree": 1, "disagree": 0}, "mean_difference": 0.755, "mean_absolute_difference_as_percent_of_the_mean_size": 87.3, "mean_absolute_difference_in_changes_between_members_as_percent_of_their_mean_size": 53.8}}}, {"quantity": "the reaction energy, in eV", "methods_and_checks": [{"for": ["SiCl₂(g) + H* → SiHCl₂*"], "about": "Plane-wave PAW DFT on slabs in the DFT code, with no zero-point terms. A learned potential proposed the structures, r²SCAN+rVV10 converged them, and any other method is a single point on those. This sort of step hasn't been checked against measurements. Where 17 of our saddles' energies from the gas were set against experiments, mostly for small molecules on silicon and metals, r²SCAN+rVV10 was off by 0.38 eV on average (70% of their mean size), and too low in 16. On the same structures the error was 0.30 eV (55%) in rev-vdW-DF2, 0.28 eV (51%) in RPBE. RPBE has no dispersion term, so can put a state that dispersion binds, as it does a large adsorbed molecule, far too high. The methods' agreement is therefore also counted without it."}, {"for": ["SiH₂(g) + H* → SiH₃*"], "about": "Plane-wave PAW DFT on slabs in the DFT code, with no zero-point terms. A learned potential proposed the structures, r²SCAN+rVV10 converged them, and any other method is a single point on those. This sort of step hasn't been checked against measurements. Where 17 of our saddles' energies from the gas were set against experiments, mostly for small molecules on silicon and metals, r²SCAN+rVV10 was off by 0.38 eV on average (70% of their mean size), and too low in 16. On the same structures the error was 0.30 eV (55%) in rev-vdW-DF2, 0.28 eV (51%) in RPBE. RPBE has no dispersion term, so can put a state that dispersion binds, as it does a large adsorbed molecule, far too high. The methods' agreement is therefore also counted without it. A value “on a cluster” is a hybrid's on the slab, corrected to the named method on a cluster that is cut from it, and so isn't independent of that hybrid's."}], "members": [{"member": "SiCl₂(g) + H* → SiHCl₂*", "r²SCAN+rVV10": -1.99, "HSE06-D3(BJ)": -2.15, "rev-vdW-DF2": -1.7, "RPBE": -1.05, "ωB97M-V": -1.78}, {"member": "SiH₂(g) + H* → SiH₃*", "note": "Its own record lists a doubt.", "r²SCAN+rVV10": -2.98, "CCSD(T) on a cluster": -2.74, "HSE06-D3(BJ)": -3.04, "rev-vdW-DF2": -2.75, "RPBE": -2.46, "ωB97M-V": -2.68}], "agreement": {"margin": 0.03, "all methods but RPBE and CCSD(T) on a cluster": {"on_each_member's_sign": {"agree": 2, "disagree": 0}, "on_each_pair's_order": {"agree": 1, "disagree": 0}}, "all methods": {"on_each_member's_sign": {"agree": 2, "disagree": 0}, "on_each_pair's_order": {"agree": 1, "disagree": 0}}, "HSE06-D3(BJ) against r²SCAN+rVV10": {"on_each_member's_sign": {"agree": 2, "disagree": 0}, "on_each_pair's_order": {"agree": 1, "disagree": 0}, "mean_difference": -0.11, "mean_absolute_difference_as_percent_of_the_mean_size": 4.4, "mean_absolute_difference_in_changes_between_members_as_percent_of_their_mean_size": 10.1}, "rev-vdW-DF2 against r²SCAN+rVV10": {"on_each_member's_sign": {"agree": 2, "disagree": 0}, "on_each_pair's_order": {"agree": 1, "disagree": 0}, "mean_difference": 0.26, "mean_absolute_difference_as_percent_of_the_mean_size": 10.5, "mean_absolute_difference_in_changes_between_members_as_percent_of_their_mean_size": 6.1}, "ωB97M-V against r²SCAN+rVV10": {"on_each_member's_sign": {"agree": 2, "disagree": 0}, "on_each_pair's_order": {"agree": 1, "disagree": 0}, "mean_difference": 0.255, "mean_absolute_difference_as_percent_of_the_mean_size": 10.3, "mean_absolute_difference_in_changes_between_members_as_percent_of_their_mean_size": 9.1}, "RPBE against r²SCAN+rVV10": {"on_each_member's_sign": {"agree": 2, "disagree": 0}, "on_each_pair's_order": {"agree": 1, "disagree": 0}, "mean_difference": 0.73, "mean_absolute_difference_as_percent_of_the_mean_size": 29.4, "mean_absolute_difference_in_changes_between_members_as_percent_of_their_mean_size": 42.4}}}]}